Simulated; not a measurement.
{"formula": "PrCuIn", "space_group": "P-62m", "property": "phonon-limited electrical resistivity", "method": {"name": "Harmonic phonons and their coupling to the electrons by linear response in r²SCAN, without spin–orbit coupling, and then the Boltzmann equation, whose result our own script scales to the converged plasma energy", "program": "our DFT code", "known_error": "In our tests it gave 0.35 to 1.6 times the measured resistivities of 37 compounds, and typically 0.85 times, but no crystal in those tests has 4f moments."}, "notes": ["The mesh of phonons stands for a supercell 13 Å wide. The electrons' smearing of 0.4 eV, with which the phonons were calculated, can hide a weak charge-density wave. For the sums over the Fermi surface, the phonons and their coupling were interpolated onto a much denser mesh.", "The resistivity that is given without an axis is the inverse of the conductivity's mean over directions, the mean free path is a mean too, and the plasma energy a root mean square.", "The 4f moments of Pr, which would scatter the carriers too, are left out.", "In our tests on 20 superconductors, λ in r²SCAN was typically 1.5 times the value inferred from experiment.", "The remaining notes are on the crystal's structure and ground state.", "Pr is calculated as trivalent, with its 4f electrons held in the core, so their moment and levels are left out. Its PAW file is pslibrary's, regenerated with an added f projector that was set by agreement with VASP."], "caution": "Some of these results are doubtful; see the notes after them.", "values": {"resistivity_300K_microohm_cm": 67, "resistivity_by_axis_300K_microohm_cm": {"a": 90, "c": 44}, "resistivity_rise_300K_percent_per_K": 0.34, "resistivity_77K_microohm_cm": 14, "resistivity_of_8nm_wire_along_best_of_three_axes_300K_microohm_cm": 53, "current_weighted_mean_free_path_300K_nm": 4.0, "drude_lifetime_300K_fs": 8.8, "electronic_thermal_conductivity_by_wiedemann_franz_300K_W_per_m_K": 11, "plasma_energy_eV": 2.9, "plasma_energy_by_axis_eV": {"a": 2.3, "c": 3.7}, "root_mean_square_fermi_speed_1e6_m_per_s": 0.34, "states_of_both_spins_at_fermi_level_per_eV_per_atom": 0.62, "electron_phonon_coupling_lambda": 0.43, "transport_electron_phonon_coupling": 0.46, "phonon_energy_below_which_half_of_the_transport_coupling_lies_meV": 10, "phonon_energy_below_which_half_of_the_resistivity_at_77K_lies_meV": 9.7}, "structure": {"cell": {"a": 7.534, "c": 4.183}, "sites": [["Pr", "3f", 0.4144, 0, 0], ["Cu", "1a", 0, 0, 0], ["Cu", "2d", "1/3", "2/3", 0.5], ["In", "3g", 0.7558, 0, 0.5]], "relaxed_in": "r²SCAN", "starting_structure": "a calculated one from the Materials Project"}, "ground_state": {"method": "r²SCAN", "program": "our DFT code", "energy_above_hull_meV_per_atom": 0, "magnetic_order_without_4f_moments": "none"}, "notes_on_the_results": {"notes": ["In μΩ cm, the resistivity is 1207 times the transport coupling, λ_tr, over the square of the plasma energy in eV, times 0.98 for how fully 300 K excites the phonons, and times 1.00 for the rest: the current favours the states that scatter least, and the bands change within kT of the Fermi level. The rise with temperature and the value at 77 K are by Ziman's formula, which at 77 K lay 10 to 80% above the full Boltzmann equation in our tests.", "The wire is a square one along c, the best of three directions at right angles, whose walls scatter every electron diffusely. Wires in other directions may differ: in our two tests on cubic metals, they gave up to 7% more in NiAl, and about twice as much in ReO₃.", "The mean free path isn't scaled to the converged plasma energy, and its convergence with the mesh for the Fermi surface wasn't checked. With an eighth of the points on the mesh for the Fermi surface, the resistivity comes out within 1%, and the wire's differs by 1%. The full mesh's density of states is within 3% of the converged one. The phonons' own mesh wasn't refined. At q = (0, 0, 0.5) and q = (0.5, 0, 0.5) in the reciprocal axes of the cell that is given, where a distortion would double the primitive cell, the phonons are merely interpolated, so an instability there could be missed."]}, "run_times": {"this_property": ["Our DFT code, r²SCAN single point, 2 runs (9 atoms): 9 s (54 k-points) and 25 s (588 k-points) on 4 vCPUs (AMD EPYC).", "Our DFT code, r²SCAN relaxation (9 atoms, 225 k-points, 2 steps): 17 s on 4 vCPUs (AMD EPYC).", "Our DFT code, r²SCAN DFPT electron–phonon coupling with its ground state, Boltzmann resistivity and Eliashberg equations (9 atoms, 324 k-points, 12-point q-mesh, 6,144-point fine k- and q-mesh): 9.3 min on 60 vCPUs (Intel Xeon).", "Together these used 9.4 vCPU-hours."]}}